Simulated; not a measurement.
{"material": "amorphous SiO₂/largely crystalline HfO₂ with an oxide layer of 75% Sr and 25% Sn", "family": "dipole layers between amorphous silica and largely crystalline hafnia", "design": {"dopant": "Sr", "codopant": "Sn", "share": 25}, "added_cations_1e14_per_cm2": {"Sn": 1.81, "Sr": 5.44}, "method": "Learned potentials made this structure. NEP89 quenched the two films, and PET-MAD relaxed them, and then, with every mass set to 25 u, melted the middle of the stack at 5000 K, held it at 3200 K for 4.5 ps, cooled it to 1400 K in 9 ps and then to 100 K, and relaxed it. r²SCAN at 500 eV (PAW, Γ point, dipole correction) then relaxed it for up to 12 steps, towards 0.12 eV/Å. Atoms tagged 0 stayed where the potentials put them, and those tagged 2 moved as one body. The undoped stacks' and crystalline oxides' values were calculated beforehand in the DFT code, with the same PAW files. A threshold shift is the vacuum step of a blank, which is the same stack with a layer of HfO₂, less this stack's.", "check_against_measurements": "This method missed its check: for six elements, differences between mean shifts were 0.32 V off, where 0.25 was allowed and predicting no change gives 0.44. That supports a large change's direction, and not its size. The other quantities are unchecked. No measured shift was compared for Sn. Measured with Sr alone, in other stacks: the most negative of five caps of unknown dose (Kirsch et al., Applied Physics Letters, 2008), whose shifts were 0.25 to 0.6 V in size (Sivasubramani et al., VLSI Symposium 2007).", "limits": "There is no silicon channel, gate metal or fixed charge, and the layer was put at the interface by hand. The potentials have no explicit long-range electrostatics. PET-MAD's energies favour large dipoles more than r²SCAN's do, so it probably exaggerates differences between layers. The slab's free faces can set its gap. The melt's height is fixed by an assumed volume for each oxide, which the added thickness mostly repeats.", "note": "This is one small glass. Its step scatters from glass to glass by 0.6 to 1.2 V, depending on the layer, so only the mean of many is a prediction. A state's shares are as the DFT code divides it among the atoms, and another division would give other shares.", "zero_of_the_shifts": "The blank only adds HfO₂ to HfO₂, which should shift nothing, yet its vacuum step lies 0.26 ± 0.05 V from that of the stack with no layer, for an unknown cause. So the zero of these shifts is unsure by about that much, and those from the blank were mostly more negative than the measured ones.", "threshold_shift_of_all_cells_V": {"mean": -0.89, "standard_error": 0.088, "cells": 121, "mean_from_the_stack_with_no_layer": -0.623}, "r2SCAN": {"vacuum_step_hafnia_less_silica_eV": 0.395, "slab_gap_eV": 2.747, "highest_filled_state_shares": {"Si": 0.0, "O": 0.93, "Hf": 0.04, "Sn": 0.0, "Sr": 0.03}, "lowest_empty_state_shares": {"Si": 0.02, "O": 0.6, "Hf": 0.03, "Sn": 0.3, "Sr": 0.05}, "threshold_shift_V": -2.312, "largest_force_left_eV_per_angstrom": 0.086, "dopants": {"Sn": {"effective_coordination_number": 4.32, "oxygen_bond_angstrom": 1.972, "share_of_its_oxygens_on_Si": 0.22, "share_of_its_oxygens_on_Hf": 0.67}, "Sr": {"effective_coordination_number": 4.81, "oxygen_bond_angstrom": 2.474, "share_of_its_oxygens_on_Si": 0.43, "share_of_its_oxygens_on_Hf": 0.52}}, "Si_O_Si_bridges": 45, "oxygens_on_one_Si": 6, "O_O_bonds": 0}, "structure_from_the_learned_potentials": {"cell_angstrom": [10.5, 10.5, 29.0], "elements": "Si Si O O Si O Si O O O O O Si O O O Si O O O O Si O O Si O O O O O Si O O O O O O Si O O Si O O O Si O O O O O O Si O Si O O O Si O Si Si O Si Si Si Si Si O Si O Si O O O O Hf O Hf O O Hf O O Hf Hf Hf O Hf Hf O Hf O O O O O O O O Hf Hf O O O Hf Hf O Hf O O O O O Hf O O Hf Hf O O O Hf O O O O O Hf O O O Hf Hf O O O O Hf Hf Hf O O O O O O Sn O O Sr Sr O O O Sr Sr Sr O Sr O Sn O", "tags": "111011001010100101001111001110011000111011100111001000000111101000000110222122221111121121111222212122212212221121122211112111211122212211212121111111111111111111", "positions_angstrom": [[10.101, 7.122, 13.084], [9.855, 5.516, 10.735], [9.692, 7.055, 10.122], [8.092, 8.083, 7.801], [0.217, 2.941, 9.115], [8.631, 7.722, 12.705], [3.524, 4.917, 7.826], [3.116, 3.634, 6.882], [2.086, 9.436, 10.724], [4.098, 6.416, 5.335], [4.139, 3.029, 11.349], [0.769, 2.7, 5.905], [1.454, 9.611, 12.277], [2.774, 8.664, 6.304], [2.64, 6.227, 7.467], [7.484, 1.506, 9.878], [5.498, 5.743, 5.967], [0.289, 4.446, 9.882], [1.29, 6.825, 5.379], [4.812, 10.078, 5.898], [4.489, 8.453, 10.338], [4.746, 3.459, 9.915], [0.128, 5.859, 12.113], [4.109, 0.466, 10.986], [6.309, 0.128, 6.093], [5.06, 5.32, 7.473], [7.549, 9.65, 14.198], [4.212, 6.344, 12.13], [3.557, 4.458, 9.381], [6.863, 2.955, 7.536], [2.055, 2.389, 6.862], [5.059, 2.145, 9.046], [2.448, 10.08, 13.407], [10.346, 6.828, 7.72], [1.585, 2.335, 8.42], [8.13, 5.674, 8.814], [0.182, 0.128, 12.109], [7.519, 1.086, 11.445], [6.152, 1.533, 12.228], [6.619, 6.899, 5.911], [10.33, 1.686, 11.85], [10.305, 1.891, 10.228], [6.403, 6.734, 10.548], [3.594, 10.123, 8.334], [2.75, 7.057, 6.074], [8.39, 4.946, 11.165], [6.161, 4.194, 10.065], [7.696, 9.978, 11.574], [6.418, 1.572, 5.333], [9.166, 7.465, 5.479], [8.716, 1.825, 12.245], [3.431, 10.082, 6.727], [10.021, 4.987, 5.968], [7.791, 7.989, 6.193], [2.642, 0.963, 6.363], [6.151, 4.342, 5.359], [6.517, 0.387, 7.678], [5.162, 7.402, 11.422], [0.76, 8.204, 12.846], [3.542, 9.748, 10.026], [4.481, 1.584, 12.103], [9.66, 3.036, 7.889], [7.195, 5.406, 10.139], [9.029, 7.041, 8.64], [10.364, 6.546, 6.109], [6.956, 3.012, 5.903], [6.589, 1.735, 8.563], [8.534, 3.008, 5.506], [9.867, 3.431, 6.314], [0.776, 2.72, 12.593], [7.49, 8.871, 12.737], [7.341, 9.453, 5.64], [6.064, 7.382, 23.66], [8.457, 9.131, 21.653], [3.257, 0.381, 23.608], [5.702, 3.815, 18.157], [5.735, 2.132, 21.849], [9.874, 0.378, 22.138], [6.064, 0.382, 23.661], [3.207, 9.133, 21.651], [0.464, 7.48, 18.241], [1.87, 0.444, 19.674], [1.63, 2.275, 17.914], [2.951, 2.18, 19.506], [0.339, 3.804, 18.298], [7.208, 9.131, 23.238], [10.427, 3.972, 16.159], [8.211, 2.056, 19.506], [4.622, 7.382, 22.134], [6.846, 2.039, 17.859], [2.99, 9.158, 19.551], [9.587, 2.098, 18.065], [9.678, 9.121, 18.003], [5.735, 5.631, 21.848], [3.206, 2.133, 21.651], [0.815, 0.378, 23.664], [3.206, 5.635, 21.652], [1.609, 5.444, 17.802], [8.505, 3.883, 23.612], [8.257, 5.663, 19.554], [1.96, 5.629, 23.239], [6.064, 3.883, 23.662], [0.485, 9.13, 21.851], [1.822, 3.91, 19.812], [7.209, 5.631, 23.239], [1.96, 2.129, 23.239], [2.341, 4.802, 14.538], [7.209, 2.131, 23.239], [0.814, 3.88, 23.667], [3.255, 3.881, 23.607], [6.875, 5.65, 18.005], [4.387, 7.298, 19.98], [8.456, 2.133, 21.654], [5.627, 7.313, 18.349], [5.364, 0.11, 16.092], [3.256, 7.382, 23.61], [9.872, 7.379, 22.139], [4.623, 3.883, 22.134], [4.367, 0.383, 19.971], [9.606, 3.933, 19.965], [7.12, 3.833, 19.65], [2.989, 5.567, 19.469], [0.484, 5.63, 21.852], [9.557, 5.785, 17.974], [4.406, 9.062, 18.067], [9.637, 7.401, 19.998], [0.484, 2.13, 21.854], [5.564, 0.432, 18.29], [4.39, 3.922, 19.904], [1.883, 7.316, 19.679], [0.816, 7.379, 23.663], [1.961, 9.128, 23.238], [9.872, 3.879, 22.14], [0.847, 0.406, 16.154], [8.505, 7.382, 23.613], [8.506, 0.38, 23.611], [7.058, 0.307, 19.689], [8.349, 9.158, 19.522], [4.624, 0.383, 22.136], [0.462, 0.44, 18.065], [5.735, 9.132, 21.848], [9.588, 0.356, 19.997], [8.456, 5.634, 21.654], [4.349, 2.122, 17.997], [4.343, 5.656, 17.875], [1.159, 7.434, 16.237], [6.577, 9.109, 15.823], [6.982, 9.131, 17.764], [5.887, 7.321, 16.009], [1.652, 2.159, 14.796], [6.103, 1.944, 14.839], [5.996, 3.99, 16.035], [9.896, 6.373, 14.503], [1.687, 9.166, 18.02], [4.466, 5.593, 15.249], [8.176, 5.245, 16.022], [2.361, 4.698, 12.076], [7.103, 7.454, 19.727], [2.523, 9.338, 15.708], [4.015, 1.851, 13.599], [0.957, 5.582, 15.684], [6.003, 8.237, 12.599]]}, "structure_after_r2SCAN": {"cell_angstrom": [10.5, 10.5, 29.0], "elements": "Si Si O O Si O Si O O O O O Si O O O Si O O O O Si O O Si O O O O O Si O O O O O O Si O O Si O O O Si O O O O O O Si O Si O O O Si O Si Si O Si Si Si Si Si O Si O Si O O O O Hf O Hf O O Hf O O Hf Hf Hf O Hf Hf O Hf O O O O O O O O Hf Hf O O O Hf Hf O Hf O O O O O Hf O O Hf Hf O O O Hf O O O O O Hf O O O Hf Hf O O O O Hf Hf Hf O O O O O O Sn O O Sr Sr O O O Sr Sr Sr O Sr O Sn O", "tags": "111011001010100101001111001110011000111011100111001000000111101000000110222122221111121121111222212122212212221121122211112111211122212211212121111111111111111111", "positions_angstrom": [[10.244, 7.158, 12.989], [9.889, 5.505, 10.712], [9.71, 7.046, 10.103], [8.092, 8.083, 7.801], [0.221, 2.933, 9.111], [8.755, 7.694, 12.585], [3.524, 4.917, 7.826], [3.116, 3.634, 6.882], [2.104, 9.449, 10.563], [4.098, 6.416, 5.335], [4.204, 2.989, 11.369], [0.769, 2.7, 5.905], [1.594, 9.607, 12.151], [2.774, 8.664, 6.304], [2.64, 6.227, 7.467], [7.572, 1.571, 9.81], [5.498, 5.743, 5.967], [0.3, 4.446, 9.832], [1.29, 6.825, 5.379], [4.812, 10.078, 5.898], [4.546, 8.453, 10.301], [4.769, 3.448, 9.935], [0.203, 5.842, 12.054], [4.18, 0.464, 10.91], [6.309, 0.128, 6.093], [5.06, 5.32, 7.473], [7.854, 9.751, 13.957], [4.37, 6.412, 12.174], [3.576, 4.447, 9.382], [6.863, 2.955, 7.536], [2.055, 2.389, 6.862], [5.072, 2.15, 9.04], [2.754, 9.95, 13.147], [10.346, 6.828, 7.72], [1.585, 2.335, 8.42], [8.13, 5.674, 8.814], [0.356, 0.177, 12.128], [7.652, 1.069, 11.352], [6.262, 1.452, 12.106], [6.619, 6.899, 5.911], [10.436, 1.709, 11.851], [10.342, 1.872, 10.218], [6.481, 6.765, 10.525], [3.594, 10.123, 8.334], [2.75, 7.057, 6.074], [8.425, 4.936, 11.159], [6.167, 4.212, 10.086], [7.901, 9.963, 11.339], [6.418, 1.572, 5.333], [9.166, 7.465, 5.479], [8.807, 1.8, 12.225], [3.431, 10.082, 6.727], [10.021, 4.987, 5.968], [7.791, 7.989, 6.193], [2.642, 0.963, 6.363], [6.151, 4.342, 5.359], [6.517, 0.387, 7.678], [5.271, 7.47, 11.408], [0.887, 8.205, 12.642], [3.596, 9.746, 9.987], [4.587, 1.51, 12.084], [9.66, 3.036, 7.889], [7.221, 5.406, 10.148], [9.029, 7.041, 8.64], [10.364, 6.546, 6.109], [6.956, 3.012, 5.903], [6.589, 1.735, 8.563], [8.534, 3.008, 5.506], [9.867, 3.431, 6.314], [0.869, 2.793, 12.522], [7.691, 8.914, 12.56], [7.341, 9.453, 5.64], [6.532, 7.369, 23.329], [8.924, 9.118, 21.322], [3.724, 0.368, 23.277], [6.118, 3.808, 17.858], [6.203, 2.119, 21.518], [10.341, 0.365, 21.807], [6.531, 0.369, 23.329], [3.675, 9.12, 21.32], [0.902, 7.499, 17.943], [2.317, 0.45, 19.365], [2.068, 2.266, 17.563], [3.391, 2.167, 19.183], [0.774, 3.781, 17.998], [7.676, 9.118, 22.907], [10.808, 3.967, 15.866], [8.644, 2.045, 19.183], [5.09, 7.369, 21.802], [7.274, 2.026, 17.499], [3.441, 9.144, 19.24], [10.018, 2.094, 17.743], [10.099, 9.103, 17.677], [6.203, 5.618, 21.517], [3.674, 2.12, 21.32], [1.282, 0.365, 23.333], [3.674, 5.622, 21.32], [2.031, 5.426, 17.495], [8.972, 3.869, 23.281], [8.713, 5.655, 19.229], [2.428, 5.616, 22.907], [6.532, 3.87, 23.331], [0.952, 9.117, 21.519], [2.262, 3.888, 19.493], [7.677, 5.618, 22.908], [2.427, 2.116, 22.907], [2.639, 4.82, 14.306], [7.676, 2.117, 22.908], [1.282, 3.866, 23.335], [3.723, 3.868, 23.276], [7.297, 5.621, 17.719], [4.837, 7.284, 19.663], [8.924, 2.12, 21.323], [6.069, 7.288, 18.049], [5.709, 0.065, 15.819], [3.724, 7.369, 23.278], [10.34, 7.366, 21.808], [5.091, 3.869, 21.803], [4.814, 0.364, 19.642], [10.05, 3.936, 19.637], [7.567, 3.806, 19.32], [3.427, 5.558, 19.16], [0.952, 5.616, 21.521], [9.986, 5.804, 17.626], [4.834, 9.024, 17.743], [10.095, 7.391, 19.666], [0.951, 2.117, 21.522], [6.002, 0.42, 17.984], [4.834, 3.911, 19.572], [2.333, 7.302, 19.362], [1.284, 7.366, 23.332], [2.429, 9.115, 22.906], [10.34, 3.866, 21.808], [1.222, 0.353, 15.871], [8.973, 7.369, 23.282], [8.973, 0.367, 23.28], [7.502, 0.305, 19.371], [8.785, 9.146, 19.206], [5.091, 0.37, 21.804], [0.881, 0.416, 17.786], [6.202, 9.119, 21.517], [10.039, 0.34, 19.656], [8.924, 5.62, 21.322], [4.78, 2.102, 17.671], [4.765, 5.664, 17.565], [1.665, 7.462, 15.939], [6.938, 9.087, 15.557], [7.407, 9.133, 17.464], [6.372, 7.261, 15.703], [1.92, 2.257, 14.742], [6.47, 1.951, 14.682], [6.325, 4.02, 15.736], [10.149, 6.484, 14.435], [2.113, 9.172, 17.741], [4.785, 5.635, 14.949], [8.502, 5.203, 15.718], [2.468, 4.775, 11.956], [7.555, 7.444, 19.409], [3.03, 9.408, 15.463], [4.212, 1.742, 13.599], [1.298, 5.622, 15.48], [6.163, 8.358, 12.496]]}, "run_times": ["melt and quench of 2 cells with the learned potential PET-MAD, 64 runs (162 atoms): 2,131 to 4,715 s each on 4 vCPUs (AMD EPYC, Intel Xeon).", "r²SCAN relaxation, 127 runs (162 atoms): 116 to 2,075 s each on 16 vCPUs (AMD EPYC, Intel Xeon).", "HSE06 single point, 3 runs (162 atoms): 518 to 958 s each on 16 vCPUs (AMD EPYC)."]}